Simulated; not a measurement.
{"formula": "Pd3V2S8", "space_group": "P-3m1", "property": "Seebeck coefficient against doping and temperature", "of": {"carriers": "holes"}, "method": {"name": "Boltzmann equation at a constant relaxation time, on r²SCAN's bands with spin–orbit coupling and without rVV10", "program": "The DFT code and BoltzTraP2 26.3.1", "known_error": "In our only tests with gaps over 1 eV in r²SCAN, on three oxides and TiCoSb, whose gaps reach 2.2 eV, it fell short of all 14 measured coefficients, typically by a third."}, "notes": ["BoltzTraP2 interpolated the bands from 108 k-points that symmetry leaves distinct, and misses further points near the edges by about 1 meV.", "Each mass is that of one parabolic band with as many holes and the same conductivity or Seebeck coefficient. Those are of the holes alone, and count the undoped crystal's own among them.", "The values without an axis are for grains of all orientations side by side.", "While one sign of carrier conducts, the coefficient depends on how the relaxation time changes with energy, and not on its length. The second set of values has scattering in proportion to the density of states, which in doped crystals missed measurements by more, nearly always falling short, and sometimes had the wrong sign.", "Doping only moves the Fermi level in the static crystal's bands, which is crude at 10²¹ per cm³. Phonon drag and polarons are left out, and whether the crystal can be so doped or so heated isn't calculated."], "caution": "Some of these results are doubtful; see the notes after them.", "values": {"net_doping_per_cm3": [1e+18, 1e+19, 1e+20, 1e+21], "seebeck_coefficient_microvolt_per_K": {"300 K": [666, 468, 275, 108], "600 K": [756, 559, 362, 174], "900 K": [71, 570, 405, 212]}, "seebeck_coefficient_with_scattering_by_density_of_states_microvolt_per_K": {"300 K": [589, 392, 201, 70], "600 K": [696, 504, 308, 134], "900 K": [-340, 454, 363, 176]}, "seebeck_coefficient_by_axis_microvolt_per_K": {"a": {"300 K": [647, 449, 255, 83], "600 K": [733, 537, 340, 155], "900 K": [-150, 528, 388, 197]}, "c": {"300 K": [678, 480, 287, 119], "600 K": [767, 570, 372, 182], "900 K": [219, 587, 412, 217]}}, "conductivity_over_relaxation_time_1e18_per_ohm_m_s": {"300 K": [0.015, 0.15, 1.5, 11], "600 K": [0.011, 0.11, 1.1, 9.4], "900 K": [0.027, 0.091, 0.87, 8.1]}, "conductivity_over_relaxation_time_by_axis_1e18_per_ohm_m_s": {"a": {"300 K": [0.009, 0.089, 0.84, 5.4], "600 K": [0.0053, 0.052, 0.51, 4.1], "900 K": [0.016, 0.041, 0.39, 3.4]}, "c": {"300 K": [0.029, 0.28, 2.8, 23], "600 K": [0.022, 0.22, 2.2, 20], "900 K": [0.048, 0.19, 1.9, 17]}}, "undoped_seebeck_coefficient_microvolt_per_K": {"600 K": -321, "900 K": -227}, "undoped_seebeck_coefficient_with_scattering_by_density_of_states_microvolt_per_K": {"600 K": -710, "900 K": -485}, "undoped_seebeck_coefficient_by_axis_microvolt_per_K": {"a": {"600 K": -522, "900 K": -396}, "c": {"600 K": -150, "900 K": -86}}, "undoped_conductivity_over_relaxation_time_1e18_per_ohm_m_s": {"600 K": 0.00067, "900 K": 0.029}, "undoped_conductivity_over_relaxation_time_by_axis_1e18_per_ohm_m_s": {"a": {"600 K": 0.00046, "900 K": 0.02}, "c": {"600 K": 0.0011, "900 K": 0.047}}, "undoped_carriers_of_each_sign_per_cm3": {"600 K": 2e+16, "900 K": 1e+18}, "fermi_level_below_the_valence_band_top_eV": {"300 K": [-0.14, -0.08, -0.02, 0.07], "600 K": [-0.34, -0.22, -0.1, 0.04], "900 K": [-0.52, -0.38, -0.2, -0.01]}, "conductivity_mass_in_electron_masses": {"300 K": [1.8, 1.8, 1.9, 2.5], "600 K": [2.6, 2.6, 2.7, 3.0], "900 K": [3.2, 3.2, 3.2, 3.5]}, "seebeck_mass_in_electron_masses": {"300 K": [3.8, 3.8, 3.9, 3.9], "600 K": [3.9, 3.9, 3.9, 3.8], "900 K": [3.6, 3.6, 3.6, 3.5]}, "highest_power_factor_over_relaxation_time_1e10_W_per_m_K2_s": {"300 K": 15, "600 K": 29, "900 K": 36}, "doping_at_that_power_factor_per_cm3": {"300 K": 4e+20, "600 K": 1e+21, "900 K": 1e+21}, "seebeck_coefficient_at_that_power_factor_microvolt_per_K": {"300 K": 163, "600 K": 174, "900 K": 212}, "gap_of_these_bands_eV": 1.01}, "structure": {"cell": {"a": 7.235, "c": 6.352}, "sites": [["Pd", "3e", 0.5, 0, 0], ["V", "2d", "1/3", "2/3", 0.3119], ["S", "2d", "1/3", "2/3", 0.6331], ["S", "6i", 0.1716, 0.8284, 0.1852]], "relaxed_in": "r²SCAN+rVV10", "starting_structure": "a calculated one from the Open Quantum Materials Database"}, "ground_state": {"method": "r²SCAN+rVV10", "program": "dft", "energy_above_hull_meV_per_atom": 53, "magnetic_order": "none"}, "notes_on_the_results": {"notes": ["The undoped crystal's own electrons and holes change the coefficient by 10 μV/K or more up to 10¹⁹ per cm³ at 900 K, and the second set's often at heavier doping and lower temperature too. Those values hang on the gap, and on giving electrons and holes the same relaxation time. r²SCAN usually makes a gap too narrow. HSE06 gives these bands a gap of 1.71 eV.", "The bands have a gap of 1.01 eV, against a gap of 1.02 eV without spin–orbit coupling.", "Within 0.3 eV of their top, the valence bands have maxima at L (3 valleys), at a point near k = (0, 0, 0.38) (2 valleys, 0.08 eV lower) and at A (one valley, 0.21 eV lower). Here k is in the reciprocal axes of the conventional cell. Valleys with a barrier of under 15 meV between them count as one.", "The undoped values hang on the gap, and the coefficient above all on the assumption that electrons and holes have the same relaxation time. At 600 K they hold only for a perfect crystal, since a real one's defects can outnumber so few carriers. At 600 K the coefficient can be tens of μV/K off, since the sums count no state over 18 kT from the Fermi level. At 300 K the gap is too wide for the sums to give them.", "The highest power factor is sought among the dopings of 10¹⁷ to 10²¹ per cm³ that give the coefficient the carriers' own sign, and leave the Fermi level within 0.5 eV of the gap. At 600 and 900 K it is still rising at one of those limits.", "The remaining notes are on the crystal's structure and ground state.", "At its size, the gap in r²SCAN+rVV10 is typically 20 to 40% too narrow, by our tests, and can be under half the real one."]}, "run_times": {"this_property": ["r²SCAN single point, 2 runs (13 atoms): 8 s (48 k-points) and 12 s (150 k-points) on 4 vCPUs (AMD EPYC).", "r²SCAN single point with band energies, 3 runs (13 atoms, 48 k-points): from 15 s (bands at 15 k-points) to 17 s (bands at 41 k-points) on 4 vCPUs (AMD EPYC), summing to 48 s.", "r²SCAN+SOC single point with band energies, 2 runs (13 atoms, 48 k-points): 13 s (bands at 24 k-points) and 33 s (bands at 124 k-points) on 16 vCPUs (AMD EPYC).", "BoltzTraP2, band interpolation and Boltzmann transport (13 atoms, 15 bands, 108 irreducible k-points): 4 s on 4 vCPUs (Intel Xeon).", "BoltzTraP2, band interpolation and search for valleys (13 atoms, 15 bands, 108 irreducible k-points): 2 s on 4 vCPUs (Intel Xeon).", "Together these used 17 vCPU-minutes."]}}